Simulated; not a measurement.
{"formula": "TaNb2W", "space_group": "P4/mmm", "property": "orbital make-up of the electronic states", "method": {"name": "r²SCAN, with Löwdin's projections of the states", "program": "our DFT code", "known_error": "In our tests on 61 crystals, our DFT code and VASP agreed within 0.05 eV on a centre and 1 point on a share nine times in ten, but another choice of orbitals often changes a share by 10 to 60% of itself, and typically moves a centre by 0.1 eV, or by 0.3 for an early metal's d and 0.7 for a metal's p."}, "notes": ["Our DFT code projects the states on free atoms' orbitals, made orthogonal by Löwdin's method, and our own script averages over energy, so counts and shares are approximate.", "A shell's centre is the mean energy of the middle 80% of its filled states, over all its element's atoms, and its marks are the means around their 10% and 90% points. Its count includes its share of the bonds, so a formally empty shell has one too.", "Energies are from the Fermi level, and states are counted down to −17 eV. A shell may have gaps between its marks, so its centre is a mean and needn't be a level. Weight in a distant band can pull a mark far out, and the centre too.", "Densities of states are of both spins, and are converged to about 5%, except beside narrow peaks and in dips. Those at the Fermi level are averaged over about 0.1 eV, so beside a steep edge they take in its tail.", "The rest of the states lies in shells that aren't named, such as most elements' outer s, or in no orbital, as between the atoms. Most metals' empty p shells aren't projected on, so their neighbours' counts and shares take in part of that weight.", "These states are calculated without spin–orbit coupling, which would split Ta 5d and W 5d."], "caution": "The crystal's structure or ground state is in some doubt; see the notes after the results.", "values": {"filled_shells": {"Ta 5d": {"electrons_per_atom": 3.9, "centre_eV": -1.65, "lower_mark_eV": -3.6, "upper_mark_eV": -0.3}, "Nb 4d": {"electrons_per_atom": 4.3, "centre_eV": -1.9, "lower_mark_eV": -3.9, "upper_mark_eV": -0.4}, "W 5d": {"electrons_per_atom": 4.9, "centre_eV": -1.95, "lower_mark_eV": -3.7, "upper_mark_eV": -0.4}}, "states_at_the_fermi_level_per_eV_per_atom": 1.07, "mean_states_per_eV_per_atom_in_ranges_from_the_fermi_level": {"−1.5 to 0 eV": 1.34, "−0.3 to 0 eV": 1.28, "0 to 0.3 eV": 0.87, "0 to 1.5 eV": 0.5}, "shares_at_the_fermi_level_percent": {"Nb 4d": 42, "Ta 5d": 24, "W 5d": 20, "the rest": 15}, "states_at_the_fermi_level_per_eV_per_atom_of_its_element": {"Ta 5d": 1.01, "Nb 4d": 0.9, "W 5d": 0.85}}, "structure": {"cell": {"a": 3.255, "c": 6.571}, "sites": [["Ta", "1a", 0, 0, 0], ["Nb", "2h", 0.5, 0.5, 0.2583], ["W", "1b", 0, 0, 0.5]], "relaxed_in": "r²SCAN", "starting_structure": "a calculated one from the Alexandria database"}, "ground_state": {"method": "r²SCAN", "program": "our DFT code", "energy_above_hull_meV_per_atom": 41, "magnetic_order": "none"}, "repeats": [{"of": "the analysis of the shells", "report": ["Our own script projected VASP's r²SCAN states of our DFT code's structure on free atoms' orbitals, made orthogonal by Löwdin's method, so counts and shares are approximate.", "Filled states per atom, of the shells that this analysis covers, with their centre, and in brackets their mean energies around the 10% and the 90% mark: Ta 5d, 3.9 electrons at −1.65 eV (−3.58 to −0.30); Nb 4d, 4.3 electrons at −1.90 eV (−3.88 to −0.37); W 5d, 4.9 electrons at −1.94 eV (−3.73 to −0.44).", "Energies are from the Fermi level, and states are counted down to −17 eV. A shell may have gaps between its marks, and a little weight in a distant band can pull either one far out."]}, {"of": "the analysis of the Fermi level", "report": ["Our own script projected VASP's r²SCAN states of our DFT code's structure on free atoms' orbitals, made orthogonal by Löwdin's method, so counts and shares are approximate.", "States at the Fermi level, per eV and per atom of each element: Ta 5d 1.024, Nb 4d 0.917 and W 5d 0.872. So the states there are 23% Ta 5d, 42% Nb 4d, 20% W 5d and 15% in other orbitals.", "All the states, of both spins, per eV and atom: 1.090 at the Fermi level. Below it they average 1.277 over 0.3 eV and 1.342 over 1.5 eV, and above it 0.876 and 0.504.", "Within 1.5 eV of the Fermi level, and averaged over about 0.1 eV, that density is highest (1.77) at −0.45 eV, and stays above half of that from −2.12 to +0.18 eV, which reaches beyond those 1.5 eV. It is lowest (0.35) at +1.20 eV."]}], "notes_on_the_results": {"notes": ["Within 1.5 eV of the Fermi level the density of states, per eV and atom and averaged over about 0.1 eV, is highest (1.77) at −0.45 eV. It stays above half of that from −2.12 to +0.18 eV, which reaches beyond those 1.5 eV. Within 1.5 eV of the Fermi level it is lowest (0.35) at +1.20 eV.", "The remaining notes are on the crystal's structure and ground state.", "Another structure of this formula, one from OQMD in space group F-43m, lies 21 meV per atom below the crystal."]}, "run_times": {"this_property": ["Our DFT code, r²SCAN single point with density of states (4 atoms, 726 k-points, 4,000-point k-mesh for the density of states): 16 s on 4 vCPUs (Intel Xeon)."]}}